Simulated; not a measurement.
{"series": "Crystals in Fm-3m with 2 Al, 1 Li and 1 X in the primitive cell: Hall coefficients", "what_changes": "the element X, and at times its site or the structure's type", "about": "These values are gathered from the members' own records, and the series may have further members that aren't given here. A pair of members is compared in the methods that have both. The methods disagree on it if two put it in opposite orders, each by more than any stated margin, and it's otherwise too close to tell if one is within that margin. Signs are counted likewise. A percentage is null where the mean size is within the margin. Agreement between methods doesn't show that they're right.", "quantities": [{"quantity": "the mean weak-field Hall coefficient at 295 K, for equal mean free paths, in 1e-10 m³/C", "methods_and_checks": ["Plane-wave PAW DFT, on perfect crystals at zero pressure, some of which may really be disordered, or stable only at another pressure or temperature. The main method is r²SCAN. Every method takes the main one's 0 K lattice. The transport is semiclassical, and the scattering isn't calculated: all states are assumed to have equal paths. The mean is a third of the Hall tensor's trace, and is negative for electrons. Our Hall coefficients missed their lab check, which was fixed beforehand for equal paths. In 15 nonmagnetic compounds at room temperature, two of them silicides and none an aluminide, the main method's differed from the measured ones by a median 59%, with one sign wrong, and 5 of 14 elements' signs were wrong too. For equal times the compounds' differed by 57%, with no sign wrong. With the phonons' own scattering they differed by 39%, with no sign wrong, in the 14 that gave a value. Most of the measurements are of films or were read off figures, and three doubtful ones were left out. Other studies of three of our worst misses, which we looked for only afterwards, differ from those used by up to tenfold and lie nearer to ours, so these figures may overstate our errors up to twofold."], "members": [{"member": "LiRhAl2 (Fm-3m)", "note": "In HSE06 the program warned of a possible lower state, with a gap or unpaired spins, though true metals can get that warning too. None was searched for.", "r²SCAN": 0.588, "PBEsol": 0.577, "LAK": 0.594, "HSE06": 0.607, "r²SCAN with spin–orbit coupling": 0.591}, {"member": "LiPdAl2 (Fm-3m)", "r²SCAN": 2.31, "PBEsol": 2.27, "LAK": 2.34, "HSE06": 2.3, "r²SCAN with spin–orbit coupling": 2.33}, {"member": "LiIrAl2 (Fm-3m)", "note": "In HSE06 the program warned of a possible lower state, with a gap or unpaired spins, though true metals can get that warning too. None was searched for.", "r²SCAN": 0.447, "PBEsol": 0.429, "LAK": 0.432, "HSE06": 0.482, "r²SCAN with spin–orbit coupling": 0.459}, {"member": "LiPtAl2 (Fm-3m)", "r²SCAN": 2.34, "PBEsol": 2.27, "LAK": 2.35, "HSE06": 2.31, "r²SCAN with spin–orbit coupling": 2.52}], "agreement": {"margin": 0.05, "all methods": {"on_each_member's_sign": {"agree": 4, "disagree": 0}, "on_each_pair's_order": {"agree": 5, "disagree": 0, "too_close_to_tell": 1}}, "PBEsol against r²SCAN": {"on_each_member's_sign": {"agree": 4, "disagree": 0}, "on_each_pair's_order": {"agree": 5, "disagree": 0, "too_close_to_tell": 1}, "mean_difference": -0.0347, "mean_absolute_difference_as_percent_of_the_mean_size": 2.4, "mean_absolute_difference_in_changes_between_members_as_percent_of_their_mean_size": 2.7}, "LAK against r²SCAN": {"on_each_member's_sign": {"agree": 4, "disagree": 0}, "on_each_pair's_order": {"agree": 5, "disagree": 0, "too_close_to_tell": 1}, "mean_difference": 0.00775, "mean_absolute_difference_as_percent_of_the_mean_size": 1.1, "mean_absolute_difference_in_changes_between_members_as_percent_of_their_mean_size": 1.9}, "HSE06 against r²SCAN": {"on_each_member's_sign": {"agree": 4, "disagree": 0}, "on_each_pair's_order": {"agree": 5, "disagree": 0, "too_close_to_tell": 1}, "mean_difference": 0.0035, "mean_absolute_difference_as_percent_of_the_mean_size": 1.7, "mean_absolute_difference_in_changes_between_members_as_percent_of_their_mean_size": 3.0}, "r²SCAN with spin–orbit coupling against r²SCAN": {"on_each_member's_sign": {"agree": 4, "disagree": 0}, "on_each_pair's_order": {"agree": 5, "disagree": 0, "too_close_to_tell": 1}, "mean_difference": 0.0538, "mean_absolute_difference_as_percent_of_the_mean_size": 3.8, "mean_absolute_difference_in_changes_between_members_as_percent_of_their_mean_size": 7.3}}}, {"quantity": "the mean weak-field Hall coefficient at 295 K, for equal relaxation times, in 1e-10 m³/C", "methods_and_checks": ["Plane-wave PAW DFT, on perfect crystals at zero pressure, some of which may really be disordered, or stable only at another pressure or temperature. The main method is r²SCAN. Every method takes the main one's 0 K lattice. The transport is semiclassical, and the scattering isn't calculated: all states are assumed to have equal times. The mean is a third of the Hall tensor's trace, and is negative for electrons. Our Hall coefficients missed their lab check, which was fixed beforehand for equal paths. In 15 nonmagnetic compounds at room temperature, two of them silicides and none an aluminide, the main method's differed from the measured ones by a median 59%, with one sign wrong, and 5 of 14 elements' signs were wrong too. For equal times the compounds' differed by 57%, with no sign wrong. With the phonons' own scattering they differed by 39%, with no sign wrong, in the 14 that gave a value. Most of the measurements are of films or were read off figures, and three doubtful ones were left out. Other studies of three of our worst misses, which we looked for only afterwards, differ from those used by up to tenfold and lie nearer to ours, so these figures may overstate our errors up to twofold."], "members": [{"member": "LiRhAl2 (Fm-3m)", "note": "In HSE06 the program warned of a possible lower state, with a gap or unpaired spins, though true metals can get that warning too. None was searched for.", "r²SCAN": 0.715, "PBEsol": 0.698, "LAK": 0.714, "HSE06": 0.703, "r²SCAN with spin–orbit coupling": 0.713}, {"member": "LiPdAl2 (Fm-3m)", "r²SCAN": 1.7, "PBEsol": 1.63, "LAK": 1.73, "HSE06": 1.63, "r²SCAN with spin–orbit coupling": 1.68}, {"member": "LiIrAl2 (Fm-3m)", "note": "In HSE06 the program warned of a possible lower state, with a gap or unpaired spins, though true metals can get that warning too. None was searched for.", "r²SCAN": 0.772, "PBEsol": 0.731, "LAK": 0.742, "HSE06": 0.703, "r²SCAN with spin–orbit coupling": 0.716}, {"member": "LiPtAl2 (Fm-3m)", "r²SCAN": 1.79, "PBEsol": 1.73, "LAK": 1.79, "HSE06": 1.76, "r²SCAN with spin–orbit coupling": 1.87}], "agreement": {"margin": 0.05, "all methods": {"on_each_member's_sign": {"agree": 4, "disagree": 0}, "on_each_pair's_order": {"agree": 5, "disagree": 0, "too_close_to_tell": 1}}, "PBEsol against r²SCAN": {"on_each_member's_sign": {"agree": 4, "disagree": 0}, "on_each_pair's_order": {"agree": 5, "disagree": 0, "too_close_to_tell": 1}, "mean_difference": -0.047, "mean_absolute_difference_as_percent_of_the_mean_size": 3.8, "mean_absolute_difference_in_changes_between_members_as_percent_of_their_mean_size": 4.3}, "LAK against r²SCAN": {"on_each_member's_sign": {"agree": 4, "disagree": 0}, "on_each_pair's_order": {"agree": 5, "disagree": 0, "too_close_to_tell": 1}, "mean_difference": -0.00025, "mean_absolute_difference_as_percent_of_the_mean_size": 1.2, "mean_absolute_difference_in_changes_between_members_as_percent_of_their_mean_size": 4.4}, "HSE06 against r²SCAN": {"on_each_member's_sign": {"agree": 4, "disagree": 0}, "on_each_pair's_order": {"agree": 5, "disagree": 0, "too_close_to_tell": 1}, "mean_difference": -0.0453, "mean_absolute_difference_as_percent_of_the_mean_size": 3.6, "mean_absolute_difference_in_changes_between_members_as_percent_of_their_mean_size": 5.1}, "r²SCAN with spin–orbit coupling against r²SCAN": {"on_each_member's_sign": {"agree": 4, "disagree": 0}, "on_each_pair's_order": {"agree": 5, "disagree": 0, "too_close_to_tell": 1}, "mean_difference": 0.0005, "mean_absolute_difference_as_percent_of_the_mean_size": 3.2, "mean_absolute_difference_in_changes_between_members_as_percent_of_their_mean_size": 10.3}}}, {"quantity": "the mean weak-field Hall coefficient at 295 K, for the phonons' own scattering, in 1e-10 m³/C", "methods_and_checks": ["Plane-wave PAW DFT, on perfect crystals at zero pressure, some of which may really be disordered, or stable only at another pressure or temperature. The main method is r²SCAN. The linearised Boltzmann equation was solved at 295 K, at each functional's own 0 K lattice and without spin–orbit coupling, with harmonic phonons and their couplings from density-functional perturbation theory. It leaves out thermal expansion, anharmonicity, defects and all other scattering. The mean is a third of the Hall tensor's trace, and is negative for electrons. Our Hall coefficients missed their lab check, which was fixed beforehand for equal paths. In 15 nonmagnetic compounds at room temperature, two of them silicides and none an aluminide, the main method's differed from the measured ones by a median 59%, with one sign wrong, and 5 of 14 elements' signs were wrong too. For equal times the compounds' differed by 57%, with no sign wrong. With the phonons' own scattering they differed by 39%, with no sign wrong, in the 14 that gave a value. Most of the measurements are of films or were read off figures, and three doubtful ones were left out. Other studies of three of our worst misses, which we looked for only afterwards, differ from those used by up to tenfold and lie nearer to ours, so these figures may overstate our errors up to twofold."], "members": [{"member": "LiRhAl2 (Fm-3m)", "note": "In HSE06 the program warned of a possible lower state, with a gap or unpaired spins, though true metals can get that warning too. None was searched for.", "r²SCAN": 0.695, "PBEsol": 0.66, "RPBE": 0.711}, {"member": "LiPdAl2 (Fm-3m)", "r²SCAN": 1.82, "PBEsol": 1.77, "RPBE": 1.62}, {"member": "LiIrAl2 (Fm-3m)", "note": "In HSE06 the program warned of a possible lower state, with a gap or unpaired spins, though true metals can get that warning too. None was searched for.", "r²SCAN": 0.963, "PBEsol": 0.881, "RPBE": 0.982}, {"member": "LiPtAl2 (Fm-3m)", "r²SCAN": 1.9, "PBEsol": 1.82, "RPBE": 1.88}], "agreement": {"margin": 0.05, "all methods": {"on_each_member's_sign": {"agree": 4, "disagree": 0}, "on_each_pair's_order": {"agree": 5, "disagree": 0, "too_close_to_tell": 1}}, "PBEsol against r²SCAN": {"on_each_member's_sign": {"agree": 4, "disagree": 0}, "on_each_pair's_order": {"agree": 5, "disagree": 0, "too_close_to_tell": 1}, "mean_difference": -0.0617, "mean_absolute_difference_as_percent_of_the_mean_size": 4.6, "mean_absolute_difference_in_changes_between_members_as_percent_of_their_mean_size": 3.8}, "RPBE against r²SCAN": {"on_each_member's_sign": {"agree": 4, "disagree": 0}, "on_each_pair's_order": {"agree": 6, "disagree": 0}, "mean_difference": -0.0462, "mean_absolute_difference_as_percent_of_the_mean_size": 4.7, "mean_absolute_difference_in_changes_between_members_as_percent_of_their_mean_size": 15.5}}}, {"quantity": "the transverse magnetoresistance at 295 K, in 10 T and for a path of 10 nm, in %", "methods_and_checks": ["Plane-wave PAW DFT, on perfect crystals at zero pressure, some of which may really be disordered, or stable only at another pressure or temperature. The main method is r²SCAN. Every method takes the main one's 0 K lattice. The transport is semiclassical, and the scattering isn't calculated: all states are assumed to have equal paths. It's a mean over three axes at right angles, and has no lab check."], "members": [{"member": "LiRhAl2 (Fm-3m)", "note": "In HSE06 the program warned of a possible lower state, with a gap or unpaired spins, though true metals can get that warning too. None was searched for.", "r²SCAN": 0.37, "PBEsol": 0.38, "LAK": 0.37, "HSE06": 0.37, "r²SCAN with spin–orbit coupling": 0.32}, {"member": "LiPdAl2 (Fm-3m)", "r²SCAN": 0.71, "PBEsol": 0.85, "LAK": 0.73, "HSE06": 0.82, "r²SCAN with spin–orbit coupling": 0.52}, {"member": "LiIrAl2 (Fm-3m)", "note": "In HSE06 the program warned of a possible lower state, with a gap or unpaired spins, though true metals can get that warning too. None was searched for.", "r²SCAN": 0.41, "PBEsol": 0.42, "LAK": 0.42, "HSE06": 0.4, "r²SCAN with spin–orbit coupling": 0.26}, {"member": "LiPtAl2 (Fm-3m)", "r²SCAN": 0.54, "PBEsol": 0.56, "LAK": 0.53, "HSE06": 0.53, "r²SCAN with spin–orbit coupling": 0.35}], "agreement": {"margin": 0.01, "all methods": {"on_each_member's_sign": {"agree": 4, "disagree": 0}, "on_each_pair's_order": {"agree": 5, "disagree": 1}}, "PBEsol against r²SCAN": {"on_each_member's_sign": {"agree": 4, "disagree": 0}, "on_each_pair's_order": {"agree": 6, "disagree": 0}, "mean_difference": 0.045, "mean_absolute_difference_as_percent_of_the_mean_size": 8.9, "mean_absolute_difference_in_changes_between_members_as_percent_of_their_mean_size": 34.8}, "LAK against r²SCAN": {"on_each_member's_sign": {"agree": 4, "disagree": 0}, "on_each_pair's_order": {"agree": 6, "disagree": 0}, "mean_difference": 0.005, "mean_absolute_difference_as_percent_of_the_mean_size": 2.0, "mean_absolute_difference_in_changes_between_members_as_percent_of_their_mean_size": 8.7}, "HSE06 against r²SCAN": {"on_each_member's_sign": {"agree": 4, "disagree": 0}, "on_each_pair's_order": {"agree": 6, "disagree": 0}, "mean_difference": 0.0225, "mean_absolute_difference_as_percent_of_the_mean_size": 6.4, "mean_absolute_difference_in_changes_between_members_as_percent_of_their_mean_size": 32.2}, "r²SCAN with spin–orbit coupling against r²SCAN": {"on_each_member's_sign": {"agree": 4, "disagree": 0}, "on_each_pair's_order": {"agree": 5, "disagree": 1}, "mean_difference": -0.145, "mean_absolute_difference_as_percent_of_the_mean_size": 28.6, "mean_absolute_difference_in_changes_between_members_as_percent_of_their_mean_size": 40.0}}}]}